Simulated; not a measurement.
{"series": "Core levels after adsorption of aniline on bare Cu", "what_changes": "the face", "about": "These values are gathered from the members' own records, and the series may have further members that aren't given here. A pair of members is compared in the methods that have both. The methods disagree on it if two put it in opposite orders, each by more than any stated margin, and it's otherwise too close to tell if one is within that margin. Signs are counted likewise. A percentage is null where the mean size is within the margin. Agreement between methods doesn't show that they're right.", "quantities": [{"quantity": "N 1s binding energy from the Fermi level, in eV", "methods_and_checks": ["Plane-wave PAW DFT in VASP 6.6.1, as the difference of total energies with and without a core hole, corrected on a surface for the hole's periodic images. Each functional takes the same structure, which r²SCAN+rVV10 in our DFT code relaxed, mostly from a learned potential's proposal. Each element's binding energies are tied to one measured line, so the functionals' agreement on their size shows little, and it's their changes between members that test them. The runs have a frozen core, and on our test molecules r²SCAN's 2p shifts of Al, Si, P and S were on average 6 to 7% larger than all-electron PySCF's, by up to 0.6 eV, and some metals' were off by as large a share or more. A small shift whose initial- and final-state parts nearly cancel can be off by a larger one. A member with unlike atoms of an element gives the sort that its note names. Unless the quantity names an element, that atom can be of another element from one member to the next, as the one that binds comes first. Outside metals each face has its own zero, its vacuum level, so a change of binding energy between faces includes that of their potentials, and spectra wouldn't show it as it stands. Members can differ in their site and coverage, and their own records have the known errors."], "members": [{"member": "bare Cu(111)", "note": "1s of N in aniline, bonded to 2 H and C, and to Cu of the surface; its sort is unchecked against measurements", "r²SCAN": 400.25, "RPBE": 400.2, "PBEsol": 400.17}, {"member": "bare Cu(100)", "note": "1s of N in aniline, bonded to 2 H and C, and to Cu of the surface; its sort is unchecked against measurements", "r²SCAN": 400.58, "RPBE": 400.5, "PBEsol": 400.5}], "agreement": {"margin": 0.1, "all methods": {"on_each_member's_sign": {"agree": 2, "disagree": 0}, "on_each_pair's_order": {"agree": 1, "disagree": 0}}, "RPBE against r²SCAN": {"on_each_member's_sign": {"agree": 2, "disagree": 0}, "on_each_pair's_order": {"agree": 1, "disagree": 0}, "mean_difference": -0.065, "mean_absolute_difference_as_percent_of_the_mean_size": 0.0, "mean_absolute_difference_in_changes_between_members_as_percent_of_their_mean_size": 9.1}, "PBEsol against r²SCAN": {"on_each_member's_sign": {"agree": 2, "disagree": 0}, "on_each_pair's_order": {"agree": 1, "disagree": 0}, "mean_difference": -0.08, "mean_absolute_difference_as_percent_of_the_mean_size": 0.0, "mean_absolute_difference_in_changes_between_members_as_percent_of_their_mean_size": 0.0}}}, {"quantity": "shift from free aniline's N bonded to 2 H and C, in eV", "methods_and_checks": ["Plane-wave PAW DFT in VASP 6.6.1, as the difference of total energies with and without a core hole, corrected on a surface for the hole's periodic images. Each functional takes the same structure, which r²SCAN+rVV10 in our DFT code relaxed, mostly from a learned potential's proposal. Each element's binding energies are tied to one measured line, so the functionals' agreement on their size shows little, and it's their changes between members that test them. The runs have a frozen core, and on our test molecules r²SCAN's 2p shifts of Al, Si, P and S were on average 6 to 7% larger than all-electron PySCF's, by up to 0.6 eV, and some metals' were off by as large a share or more. A small shift whose initial- and final-state parts nearly cancel can be off by a larger one. A member with unlike atoms of an element gives the sort that its note names. Unless the quantity names an element, that atom can be of another element from one member to the next, as the one that binds comes first. Outside metals each face has its own zero, its vacuum level, so a change of binding energy between faces includes that of their potentials, and spectra wouldn't show it as it stands. Members can differ in their site and coverage, and their own records have the known errors."], "members": [{"member": "bare Cu(111)", "note": "1s of N in aniline, bonded to 2 H and C, and to Cu of the surface; counted from free aniline's N bonded to 2 H and C; its sort is unchecked against measurements", "r²SCAN": -0.18, "RPBE": -0.39, "PBEsol": -0.21}, {"member": "bare Cu(100)", "note": "1s of N in aniline, bonded to 2 H and C, and to Cu of the surface; counted from free aniline's N bonded to 2 H and C; its sort is unchecked against measurements", "r²SCAN": -0.11, "RPBE": -0.33, "PBEsol": -0.13}], "agreement": {"margin": 0.1, "all methods": {"on_each_member's_sign": {"agree": 2, "disagree": 0}, "on_each_pair's_order": {"agree": 0, "disagree": 0, "too_close_to_tell": 1}}, "RPBE against r²SCAN": {"on_each_member's_sign": {"agree": 2, "disagree": 0}, "on_each_pair's_order": {"agree": 0, "disagree": 0, "too_close_to_tell": 1}, "mean_difference": -0.215, "mean_absolute_difference_as_percent_of_the_mean_size": 148.3, "mean_absolute_difference_in_changes_between_members_as_percent_of_their_mean_size": null}, "PBEsol against r²SCAN": {"on_each_member's_sign": {"agree": 2, "disagree": 0}, "on_each_pair's_order": {"agree": 0, "disagree": 0, "too_close_to_tell": 1}, "mean_difference": -0.025, "mean_absolute_difference_as_percent_of_the_mean_size": 17.2, "mean_absolute_difference_in_changes_between_members_as_percent_of_their_mean_size": null}}}, {"quantity": "C 1s binding energy from the Fermi level, in eV", "methods_and_checks": ["Plane-wave PAW DFT in VASP 6.6.1, as the difference of total energies with and without a core hole, corrected on a surface for the hole's periodic images. Each functional takes the same structure, which r²SCAN+rVV10 in our DFT code relaxed, mostly from a learned potential's proposal. Each element's binding energies are tied to one measured line, so the functionals' agreement on their size shows little, and it's their changes between members that test them. The runs have a frozen core, and on our test molecules r²SCAN's 2p shifts of Al, Si, P and S were on average 6 to 7% larger than all-electron PySCF's, by up to 0.6 eV, and some metals' were off by as large a share or more. A small shift whose initial- and final-state parts nearly cancel can be off by a larger one. A member with unlike atoms of an element gives the sort that its note names. Unless the quantity names an element, that atom can be of another element from one member to the next, as the one that binds comes first. Outside metals each face has its own zero, its vacuum level, so a change of binding energy between faces includes that of their potentials, and spectra wouldn't show it as it stands. Members can differ in their site and coverage, and their own records have the known errors."], "members": [{"member": "bare Cu(111)", "note": "1s of C in aniline, bonded to 2 C and N; its sort is unchecked against measurements", "r²SCAN": 285.81, "RPBE": 285.69, "PBEsol": 285.76}, {"member": "bare Cu(100)", "note": "1s of C in aniline, bonded to H and 2 C, and to Cu of the surface; its sort is unchecked against measurements", "r²SCAN": 284.75, "RPBE": 284.7, "PBEsol": 284.78}]}, {"quantity": "shift from free aniline's C bonded to N and 2 C, in eV", "methods_and_checks": ["Plane-wave PAW DFT in VASP 6.6.1, as the difference of total energies with and without a core hole, corrected on a surface for the hole's periodic images. Each functional takes the same structure, which r²SCAN+rVV10 in our DFT code relaxed, mostly from a learned potential's proposal. Each element's binding energies are tied to one measured line, so the functionals' agreement on their size shows little, and it's their changes between members that test them. The runs have a frozen core, and on our test molecules r²SCAN's 2p shifts of Al, Si, P and S were on average 6 to 7% larger than all-electron PySCF's, by up to 0.6 eV, and some metals' were off by as large a share or more. A small shift whose initial- and final-state parts nearly cancel can be off by a larger one. A member with unlike atoms of an element gives the sort that its note names. Unless the quantity names an element, that atom can be of another element from one member to the next, as the one that binds comes first. Outside metals each face has its own zero, its vacuum level, so a change of binding energy between faces includes that of their potentials, and spectra wouldn't show it as it stands. Members can differ in their site and coverage, and their own records have the known errors."], "members": [{"member": "bare Cu(111)", "note": "1s of C in aniline, bonded to 2 C and N; counted from free aniline's C bonded to N and 2 C; its sort is unchecked against measurements", "r²SCAN": -0.68, "RPBE": -0.89, "PBEsol": -0.72}, {"member": "bare Cu(100)", "note": "1s of C in aniline, bonded to 2 C and N, and to Cu of the surface; counted from free aniline's C bonded to N and 2 C; its sort is unchecked against measurements", "r²SCAN": -0.91, "RPBE": -1.09, "PBEsol": -0.87}], "agreement": {"margin": 0.1, "all methods": {"on_each_member's_sign": {"agree": 2, "disagree": 0}, "on_each_pair's_order": {"agree": 1, "disagree": 0}}, "RPBE against r²SCAN": {"on_each_member's_sign": {"agree": 2, "disagree": 0}, "on_each_pair's_order": {"agree": 1, "disagree": 0}, "mean_difference": -0.195, "mean_absolute_difference_as_percent_of_the_mean_size": 24.5, "mean_absolute_difference_in_changes_between_members_as_percent_of_their_mean_size": 13.0}, "PBEsol against r²SCAN": {"on_each_member's_sign": {"agree": 2, "disagree": 0}, "on_each_pair's_order": {"agree": 1, "disagree": 0}, "mean_difference": 0.0, "mean_absolute_difference_as_percent_of_the_mean_size": 5.0, "mean_absolute_difference_in_changes_between_members_as_percent_of_their_mean_size": 34.8}}}, {"quantity": "shift from free aniline's C bonded to H and 2 C, in eV", "methods_and_checks": ["Plane-wave PAW DFT in VASP 6.6.1, as the difference of total energies with and without a core hole, corrected on a surface for the hole's periodic images. Each functional takes the same structure, which r²SCAN+rVV10 in our DFT code relaxed, mostly from a learned potential's proposal. Each element's binding energies are tied to one measured line, so the functionals' agreement on their size shows little, and it's their changes between members that test them. The runs have a frozen core, and on our test molecules r²SCAN's 2p shifts of Al, Si, P and S were on average 6 to 7% larger than all-electron PySCF's, by up to 0.6 eV, and some metals' were off by as large a share or more. A small shift whose initial- and final-state parts nearly cancel can be off by a larger one. A member with unlike atoms of an element gives the sort that its note names. Unless the quantity names an element, that atom can be of another element from one member to the next, as the one that binds comes first. Outside metals each face has its own zero, its vacuum level, so a change of binding energy between faces includes that of their potentials, and spectra wouldn't show it as it stands. Members can differ in their site and coverage, and their own records have the known errors."], "members": [{"member": "bare Cu(111)", "note": "1s of C in aniline, bonded to H and 2 C; counted from free aniline's C bonded to H and 2 C (the one at 289.86 eV in r²SCAN, 1.39 and 1.40 Å from its heavy neighbours); its sort is unchecked against measurements. Of its like atoms that share a line, only the one with the hole gives the shift. They differ in the gas, so a step to another member can include a change of atom.", "r²SCAN": -0.4, "RPBE": -0.62, "PBEsol": -0.46}, {"member": "bare Cu(100)", "note": "1s of C in aniline, bonded to H and 2 C, and to Cu of the surface; counted from free aniline's C bonded to H and 2 C (the one at 289.86 eV in r²SCAN, 1.39 and 1.40 Å from its heavy neighbours); its sort is unchecked against measurements. Of its like atoms that share a line, only the one with the hole gives the shift. They differ in the gas, so a step to another member can include a change of atom.", "r²SCAN": -0.53, "RPBE": -0.7, "PBEsol": -0.5}], "agreement": {"margin": 0.1, "all methods": {"on_each_member's_sign": {"agree": 2, "disagree": 0}, "on_each_pair's_order": {"agree": 0, "disagree": 0, "too_close_to_tell": 1}}, "RPBE against r²SCAN": {"on_each_member's_sign": {"agree": 2, "disagree": 0}, "on_each_pair's_order": {"agree": 0, "disagree": 0, "too_close_to_tell": 1}, "mean_difference": -0.195, "mean_absolute_difference_as_percent_of_the_mean_size": 41.9, "mean_absolute_difference_in_changes_between_members_as_percent_of_their_mean_size": 38.5}, "PBEsol against r²SCAN": {"on_each_member's_sign": {"agree": 2, "disagree": 0}, "on_each_pair's_order": {"agree": 0, "disagree": 0, "too_close_to_tell": 1}, "mean_difference": -0.015, "mean_absolute_difference_as_percent_of_the_mean_size": 9.7, "mean_absolute_difference_in_changes_between_members_as_percent_of_their_mean_size": 69.2}}}, {"quantity": "shift from the substrate's own line, of a surface atom that the species has changed, in eV", "methods_and_checks": ["Plane-wave PAW DFT in VASP 6.6.1, as the difference of total energies with and without a core hole, corrected on a surface for the hole's periodic images. Each functional takes the same structure, which r²SCAN+rVV10 in our DFT code relaxed, mostly from a learned potential's proposal. Each element's binding energies are tied to one measured line, so the functionals' agreement on their size shows little, and it's their changes between members that test them. The runs have a frozen core, and on our test molecules r²SCAN's 2p shifts of Al, Si, P and S were on average 6 to 7% larger than all-electron PySCF's, by up to 0.6 eV, and some metals' were off by as large a share or more. A small shift whose initial- and final-state parts nearly cancel can be off by a larger one. A member with unlike atoms of an element gives the sort that its note names. Unless the quantity names an element, that atom can be of another element from one member to the next, as the one that binds comes first. Outside metals each face has its own zero, its vacuum level, so a change of binding energy between faces includes that of their potentials, and spectra wouldn't show it as it stands. Members can differ in their site and coverage, and their own records have the known errors."], "members": [{"member": "bare Cu(111)", "note": "2p3/2 of surface Cu bonded to 9 Cu, and to N of the species; its sort is unchecked against measurements", "r²SCAN": -0.26, "RPBE": -0.26, "PBEsol": -0.26}, {"member": "bare Cu(100)", "note": "2p3/2 of surface Cu bonded to 8 Cu, and to 2 C of the species; its sort is unchecked against measurements", "r²SCAN": -0.02, "RPBE": -0.04, "PBEsol": -0.04}], "agreement": {"margin": 0.1, "all methods": {"on_each_member's_sign": {"agree": 1, "disagree": 0, "too_close_to_tell": 1}, "on_each_pair's_order": {"agree": 1, "disagree": 0}}, "RPBE against r²SCAN": {"on_each_member's_sign": {"agree": 1, "disagree": 0, "too_close_to_tell": 1}, "on_each_pair's_order": {"agree": 1, "disagree": 0}, "mean_difference": -0.01, "mean_absolute_difference_as_percent_of_the_mean_size": 7.1, "mean_absolute_difference_in_changes_between_members_as_percent_of_their_mean_size": 8.3}, "PBEsol against r²SCAN": {"on_each_member's_sign": {"agree": 1, "disagree": 0, "too_close_to_tell": 1}, "on_each_pair's_order": {"agree": 1, "disagree": 0}, "mean_difference": -0.01, "mean_absolute_difference_as_percent_of_the_mean_size": 7.1, "mean_absolute_difference_in_changes_between_members_as_percent_of_their_mean_size": 8.3}}}]}